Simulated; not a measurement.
{"subject": "a clean grain boundary", "material": "Ta (bcc)", "boundary": "Σ11 (441)/(-2-25)[1-10] asymmetric tilt boundary", "method": "Plane-wave PAW DFT in our DFT code, at 0 K, without vibrations or spin–orbit coupling. The cell is a periodic bicrystal of 180 atoms, with two equivalent boundaries about 13 Å apart. r²SCAN relaxed its atoms (to 0.01 eV/Å, from a shaken start in place of the program's test for saddles) and its third vector, with the other two held at r²SCAN's bulk lattice. The boundary's energy is the bicrystal's excess over the perfect crystal, on the same k-points in the plane. The work of separation is the energy to part one boundary into two faces in the same repeat, so it has no plastic work and no larger reconstruction. The faces are as the cut leaves them, and may keep part of the boundary. r²SCAN relaxed the faces on a coarser mesh, and their energy is on the bicrystal's. The values in PBEsol and RPBE are single points on r²SCAN's structures, scaled evenly to each method's own bulk volume. The bicrystal's mesh has 28 k-points, a Gaussian smearing of 0.15 eV is extrapolated to none, and the smooth cutoff's middle is 450 eV in r²SCAN, 450 eV in PBEsol and 450 eV in RPBE. The search for lower electronic states was on for these energies.", "search": "Potentials only proposed the structures. 4,401 trials, many with annealing, varied the grains' slide and the boundary's number of atoms, in repeats of up to 2 coincidence cells. Most ran on the learned potential NEP89, and the learned potential PET-MAD ranked the best. The first two searches, which were independent, ended on the same energy. r²SCAN relaxed 5 candidates, and this is the lowest that ended soundly, or the simplest within 0.003 J/m² plus 0.7% of it. The cut is the weakest that the potential found among 129 flat and wavy ones, with the two weakest compared in r²SCAN.", "lab_check": "This sort missed its lab check, of clean boundaries in metals. The median of three of our higher-energy boundaries stood for a polycrystal. The energies were measured hot, and ours are at 0 K. Works of separation are unchecked.", "our_tests": "These are of samples from all our crystals. Of 62 boundaries searched again, about three times as long and from other seeds, 4 fell by 3 to 5% in energy and no other by over 1%. In 30, grains 1.7 times as thick changed the energy by 1.3% on average (at most 6.5%), and the excess volume by 0.03 Å (10% of its mean). Relaxing 13 again, with no symmetry and the program's own tolerances and test for saddles, left 12 within 0.5%, while one grain of the other transformed. On six, VASP's r²SCAN was within 3% of our DFT code's in the work of separation, and in the energy within 4%, or 0.003 J/m² for a twin of 0.02.", "doubts": ["Some of these results are doubtful; see the notes after them."], "geometry": {"disorientation_deg": 50.5, "lower_grain's_directions": {"x": "[1-10]", "y": "[11-8]"}, "r²SCAN_lattice_constants_A": [3.305, 3.305, 3.305], "in_series": ["the misorientation of the (113) twin, on other planes through [1-10], at 54.7° (the plane's inclination to (113))"]}, "boundary_energy_J_m2": {"r²SCAN": 1.458, "PBEsol": 1.504, "RPBE": 1.356}, "work_of_separation_J_m2": {"r²SCAN": 4.22, "PBEsol": 4.27, "RPBE": 3.59}, "agreement": "The methods agree on the sign of the boundary's energy, and span 10% of r²SCAN's value. The methods agree on the sign of the work of separation, and span 16% of r²SCAN's value.", "r²SCAN_plain_faces": {"about": "r²SCAN relaxed the perfect crystal's slab, 14 Å thick or more and in its smallest repeat, at the flat cut on this plane that the potential found weakest. Where the grains' planes differ, it's the mean of their two slabs. The work to those faces is the work of that cleaving less the boundary's energy.", "work_of_cleaving_the_perfect_crystal_J_m2": 5.7, "work_of_separation_to_those_faces_J_m2": 4.24}, "r²SCAN_form": {"about": "A bond joins atoms within 3.99 Å. An atom is disturbed if its nearest shells, of twelve or more atoms, lie, as a root mean square, over a tenth of the shortest bond from their places in either grain. A hole's radius is the distance from its middle to the nearest nucleus. Counts are for one boundary.", "excess_volume_A3_per_A2": 0.15, "repeat_in_coincidence_cells": 2, "repeat's_area_A2": 125.5, "the_boundary's_plane_is": "no mirror or glide plane", "disturbed_atoms_per_nm2": 30.3, "net_bonds_missing_per_nm2": 1.6, "bonds_cut_in_separation_per_nm2": 56.6, "shortest_distances_A": {"bicrystal": {"Ta–Ta": 2.63}, "bulk": {"Ta–Ta": 2.86}}, "roomiest_hole's_radius_A": {"bicrystal": 2.14, "bulk": 1.85}}, "r²SCAN_sites": {"about": "The 12 most disturbed of the boundary's unlike sites, and then the bulk's.", "columns": ["element", "height_over_the_boundary_A", "in_each_repeat", "bonds", "shortest_bond_A", "mean_bond_A", "voronoi_volume_A3", "bader_charge_e"], "rows": [["Ta", 0.16, 1, 14, 2.68, 3.09, 17.9, -0.07], ["Ta", 0.16, 1, 14, 2.68, 3.09, 17.9, -0.07], ["Ta", 0.94, 1, 14, 2.75, 3.14, 19.4, 0.13], ["Ta", -0.52, 1, 12, 2.63, 2.93, 17.3, -0.12], ["Ta", -0.51, 1, 12, 2.63, 2.93, 17.3, -0.12], ["Ta", 0.95, 1, 12, 2.65, 2.9, 16.7, -0.25], ["Ta", -0.97, 1, 12, 2.68, 2.93, 17.2, -0.2], ["Ta", -0.93, 1, 12, 2.64, 2.93, 17.1, -0.21], ["Ta", 2.99, 1, 16, 2.73, 3.19, 19.4, 0.23], ["Ta", -1.38, 1, 12, 2.64, 2.96, 17.4, -0.34], ["Ta", -2.01, 1, 16, 2.84, 3.2, 19.9, 0.3], ["Ta", -0.97, 1, 16, 2.84, 3.24, 20.6, 0.27], ["Ta", "bulk", null, 14, 2.86, 3.05, 18.0, 0.0]]}, "r²SCAN_other_forms": [{"repeat_in_coincidence_cells": 2, "boundary_energy_J_m2": 1.462, "excess_volume_A3_per_A2": 0.15}, {"repeat_in_coincidence_cells": 1, "boundary_energy_J_m2": 1.5, "excess_volume_A3_per_A2": 0.14}], "r²SCAN_structure": {"about": "The relaxed bicrystal, in Cartesian Å. One boundary lies at z = 13.09, and the other at about 1.", "cell": [[9.347, 0.0, 0.0], [-2.337, 13.424, 0.0], [-0.006, 2.804, 26.189]], "atoms": ["Ta 7.01 5.80 0.13", "Ta 2.34 0.19 0.24", "Ta 2.34 4.89 0.25", "Ta 7.01 3.08 0.29", "Ta 7.01 0.41 0.61", "Ta 0.81 2.48 1.03", "Ta 3.86 2.48 1.03", "Ta 4.67 11.05 1.05", "Ta 0.00 10.96 1.07", "Ta -0.02 8.14 1.68", "Ta 4.70 8.17 1.70", "Ta 2.33 13.08 1.70", "Ta 7.02 13.08 1.71", "Ta 2.36 9.99 2.13", "Ta 6.99 10.03 2.16", "Ta -0.09 5.04 2.17", "Ta 4.76 5.04 2.17", "Ta 2.34 6.75 2.28", "Ta 7.00 6.83 2.57", "Ta 7.01 3.51 2.98", "Ta 2.33 3.60 3.05", "Ta 2.34 0.47 3.21", "Ta -0.12 1.88 3.47", "Ta 4.79 1.89 3.48", "Ta 4.67 13.41 3.55", "Ta 0.01 10.24 4.05", "Ta 2.29 11.93 4.06", "Ta 4.66 10.26 4.08", "Ta 7.07 11.96 4.09", "Ta 2.33 8.63 4.41", "Ta 7.01 8.70 4.51", "Ta -0.01 7.06 4.57", "Ta 4.68 7.07 4.57", "Ta 2.34 5.53 4.94", "Ta 7.01 5.47 4.96", "Ta 0.01 3.95 5.26", "Ta 4.66 3.95 5.28", "Ta 2.34 2.22 5.55", "Ta 7.01 2.23 5.57", "Ta 6.99 14.05 5.91", "Ta 2.36 14.04 5.91", "Ta 0.01 12.42 6.08", "Ta 4.67 12.37 6.17", "Ta 2.33 10.72 6.46", "Ta 7.02 10.73 6.49", "Ta 0.01 9.12 6.72", "Ta 4.67 9.11 6.72", "Ta 2.34 7.50 6.97", "Ta 7.01 7.49 7.00", "Ta 0.00 5.94 7.29", "Ta 4.67 5.93 7.31", "Ta 2.34 4.31 7.57", "Ta 7.01 4.31 7.57", "Ta -0.01 2.69 7.80", "Ta 4.68 2.71 7.83", "Ta 2.34 1.06 8.12", "Ta 7.00 1.01 8.21", "Ta 7.03 12.80 8.37", "Ta 2.32 12.81 8.37", "Ta 0.00 11.20 8.72", "Ta 4.67 11.20 8.74", "Ta 2.35 9.47 9.01", "Ta 7.00 9.48 9.03", "Ta 0.00 7.95 9.33", "Ta 4.67 7.90 9.35", "Ta 2.33 6.36 9.71", "Ta 7.02 6.37 9.72", "Ta 0.00 4.73 9.77", "Ta 4.68 4.80 9.88", "Ta -0.06 1.47 10.20", "Ta 2.35 3.16 10.21", "Ta 4.72 1.50 10.23", "Ta 7.00 3.18 10.24", "Ta 0.00 13.43 10.74", "Ta 2.22 11.54 10.81", "Ta 7.13 11.54 10.82", "Ta 4.67 12.95 11.08", "Ta 4.68 9.83 11.24", "Ta 0.00 9.91 11.31", "Ta 0.01 6.60 11.72", "Ta 4.67 6.68 12.00", "Ta 2.25 8.39 12.12", "Ta 7.10 8.39 12.12", "Ta 0.02 3.40 12.12", "Ta 4.65 3.43 12.16", "Ta 7.00 13.77 12.58", "Ta 2.35 13.77 12.58", "Ta 2.31 5.25 12.59", "Ta 7.03 5.28 12.61", "Ta 7.01 2.47 13.22", "Ta 2.34 2.38 13.24", "Ta 3.15 10.94 13.26", "Ta 6.20 10.94 13.26", "Ta 0.00 13.02 13.68", "Ta 0.00 10.35 14.00", "Ta 4.67 8.53 14.03", "Ta 4.67 13.24 14.05", "Ta 0.00 7.62 14.16", "Ta 4.67 4.82 14.40", "Ta 0.00 4.78 14.42", "Ta 0.00 1.90 14.84", "Ta 4.67 1.90 14.84", "Ta 7.13 12.45 15.31", "Ta 2.22 12.45 15.31", "Ta 2.47 6.69 15.32", "Ta 6.88 6.70 15.35", "Ta 2.31 9.47 15.42", "Ta 7.03 9.47 15.42", "Ta 2.33 3.90 15.83", "Ta 7.02 3.94 15.84", "Ta 4.67 11.24 16.09", "Ta 0.00 14.47 16.30", "Ta 4.67 14.53 16.36", "Ta 0.00 11.48 16.64", "Ta 0.00 8.68 16.79", "Ta 4.67 8.63 16.88", "Ta 0.01 5.90 16.94", "Ta 4.67 5.89 17.01", "Ta 0.02 3.11 17.32", "Ta 4.65 3.11 17.33", "Ta 7.04 13.67 17.74", "Ta 2.30 13.67 17.75", "Ta 2.36 10.75 18.00", "Ta 6.99 10.75 18.01", "Ta 2.31 7.88 18.17", "Ta 7.04 7.89 18.19", "Ta 7.01 5.08 18.43", "Ta 2.34 5.08 18.46", "Ta 7.01 2.25 18.79", "Ta 2.34 2.29 18.84", "Ta 4.68 12.74 19.03", "Ta -0.01 12.81 19.16", "Ta 4.67 9.93 19.42", "Ta 0.00 9.94 19.45", "Ta 0.00 7.09 19.62", "Ta 4.66 7.11 19.64", "Ta 0.01 4.27 19.90", "Ta 4.66 4.26 19.92", "Ta 2.33 14.83 20.24", "Ta 7.01 14.83 20.24", "Ta 2.34 11.97 20.56", "Ta 7.00 11.96 20.58", "Ta 2.34 9.12 20.84", "Ta 7.00 9.14 20.85", "Ta 7.01 6.29 21.03", "Ta 2.33 6.30 21.06", "Ta 7.01 3.42 21.31", "Ta 2.33 3.49 21.45", "Ta 4.67 13.94 21.63", "Ta 0.00 13.98 21.68", "Ta 4.67 11.15 22.02", "Ta 0.00 11.15 22.04", "Ta -0.03 8.34 22.29", "Ta 4.70 8.35 22.31", "Ta 0.02 5.48 22.47", "Ta 4.65 5.48 22.47", "Ta 4.70 2.56 22.73", "Ta 9.31 2.56 22.73", "Ta 2.35 13.12 23.15", "Ta 6.98 13.12 23.15", "Ta 2.34 10.34 23.47", "Ta 7.00 10.33 23.54", "Ta 2.33 7.60 23.60", "Ta 7.01 7.55 23.69", "Ta 7.01 4.75 23.84", "Ta 0.00 15.13 24.11", "Ta 4.67 15.18 24.18", "Ta 2.33 4.99 24.39", "Ta -0.01 12.29 24.64", "Ta 4.67 12.33 24.65", "Ta -0.03 6.76 25.05", "Ta 4.69 6.76 25.06", "Ta 0.13 9.53 25.13", "Ta 4.53 9.54 25.16", "Ta 4.78 3.78 25.16", "Ta -0.12 3.78 25.17", "Ta 2.33 14.33 25.63", "Ta 7.00 14.33 25.64", "Ta 7.00 11.45 26.06", "Ta 2.34 11.41 26.07"]}, "notes_on_the_results": {"doubts": ["The grains are distorted even in their middles (an atom's neighbours lie up to 0.19 Å from their places), so the two boundaries interact. ", "Its other forms may differ from it only in their grains' thickness.", "In r²SCAN the cleaved cell is spin-polarised."]}, "run_times": ["search for the boundary's low forms, on the learned potential NEP89 (in LAMMPS) and the learned potential PET-MAD, 2 runs: 906 to 958 s each on 16 vCPUs (AMD EPYC, Intel Xeon).", "r²SCAN relaxation of the bulk, in our DFT code (1 atoms): 16 s on 16 vCPUs (AMD EPYC).", "r²SCAN relaxation of one form of the boundary, with single points of it and of the perfect crystal, in our DFT code, 2 runs (180 atoms): 1,288 to 1,346 s each on 32 vCPUs (Intel Xeon).", "r²SCAN relaxation of one form of the boundary, with single points of it and of the perfect crystal, in our DFT code, 3 runs (89 to 91 atoms): 902 to 2,049 s each on 16 vCPUs (Intel Xeon).", "r²SCAN single points of the bicrystal and the perfect crystal, in our DFT code, 3 runs (89 to 180 atoms): 89 to 216 s each on one H100.", "search for the weakest cut, on the learned potential PET-MAD (180 atoms): 252 s on 16 vCPUs (AMD EPYC).", "r²SCAN relaxation and single point of the cleaved cell, in our DFT code, 4 runs (49 to 180 atoms): 52 to 1,038 s each on one H100.", "PBEsol relaxation of the bulk, in our DFT code (1 atoms): 15 s on 16 vCPUs (AMD EPYC).", "PBEsol single points of the bicrystal and the perfect crystal, in our DFT code (180 atoms): 103 s on one H100.", "PBEsol single point of the cleaved cell, in our DFT code (180 atoms): 74 s on one H100.", "RPBE relaxation of the bulk, in our DFT code (1 atoms): 19 s on 16 vCPUs (AMD EPYC).", "RPBE single points of the bicrystal and the perfect crystal, in our DFT code (180 atoms): 112 s on one H100.", "RPBE single point of the cleaved cell, in our DFT code (180 atoms): 149 s on one H100.", "search for the perfect crystal's weakest flat cut, on the learned potential PET-MAD (49 atoms): 39 s on 8 vCPUs (AMD EPYC)."]}